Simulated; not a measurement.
{"formula": "CdTeO3", "space_group": "Pnma", "property": "relaxed structure and ground state", "method": {"name": "MS2", "program": "VASP 6.6.1", "in_general": "The crystal is relaxed with density functional theory in VASP, a plane-wave PAW code, using MS2, a meta-GGA functional, with spin. DFT starts from a learned potential's guess (PET-MAD or PET-OMat) where that lies near the starting structure, and from the starting structure too where the guess goes far. A few collinear magnetic orders are tried wherever a moment survives, and the relaxation keeps the starting symmetry unless such an order lowers it. All this is at 0 K, for perfectly ordered crystals, without zero-point energy, spin–orbit coupling, a Hubbard U or long-range dispersion forces. VASP gives the energies, forces and stresses, and our own optimiser moves the atoms and the cell, with the stress corrected for the finite cutoff. In our tests, runs on one structure settled in states up to 0.17 eV per atom apart, and volumes were up to 8% too small."}, "values": {"volume_Å3_per_atom": 14.9, "density_g_per_cm3": 6.42, "formation_energy_eV_per_atom": -1.16, "band_gap_eV": 2.78, "least_direct_gap_eV": 2.87, "magnetic_order": "none"}, "structure": {"cell": {"a": 7.436, "b": 14.518, "c": 11.044}, "sites": [["Cd", "8d", 0.0382, 0.0002, 0.2326], ["Cd", "8d", 0.2124, 0.1326, 0.9801], ["Te", "4c", 0.1929, 0.25, 0.233], ["Te", "4c", 0.4236, 0.25, 0.732], ["Te", "8d", 0.1888, 0.0855, 0.5007], ["O", "4c", 0.1599, 0.25, 0.8521], ["O", "4c", 0.3502, 0.25, 0.0991], ["O", "8d", 0.013, 0.6496, 0.3347], ["O", "8d", 0.0551, 0.1518, 0.171], ["O", "8d", 0.088, 0.5991, 0.0797], ["O", "8d", 0.1324, 0.5216, 0.5918], ["O", "8d", 0.2315, 0.5072, 0.8702]], "relaxed_in": "MS2", "starting_structure": "a measured one from the Crystallography Open Database", "before_relaxation": {"space_group": "Pnma", "cell": {"a": 7.458, "b": 14.522, "c": 11.046}, "sites": [["Cd", "8d", 0.0352, 0.0007, 0.2329], ["Cd", "8d", 0.2169, 0.133, 0.98], ["Te", "4c", 0.1909, 0.25, 0.2336], ["Te", "4c", 0.4254, 0.25, 0.7301], ["Te", "8d", 0.194, 0.085, 0.5002], ["O", "4c", 0.16, 0.25, 0.8448], ["O", "4c", 0.3478, 0.25, 0.0982], ["O", "8d", 0.0145, 0.6492, 0.3335], ["O", "8d", 0.0596, 0.1525, 0.1743], ["O", "8d", 0.0875, 0.5951, 0.074], ["O", "8d", 0.1376, 0.5192, 0.5932], ["O", "8d", 0.2314, 0.508, 0.8686]]}}, "measured": ["Measured at 293 K: a = 7.458 Å, b = 14.522 Å and c = 11.046 Å (Poupon et al., Dalton Transactions, 2017; COD 7041643). The relaxed volume is 0.3% smaller. In the measured cell, the relaxed fractional coordinates put every atom within 0.09 Å of its measured place."], "notes_on_the_results": {"notes": ["Relaxed CdTeO₃: space group Pnma, 80 atoms in the primitive cell, 14.90 Å³ per atom, 6.42 g/cm³", "Neighbours: Cd1 has 7 O (6 at 2.25 to 2.46 and 1 at 2.92 Å). Cd2 has 7 O at 2.25 to 2.61 Å. Te1 and Te3 have 3 O at 1.88 to 1.93 Å [TeO₃ trigonal pyramid]. Te2 has 4 O (2 at 1.91, 1 at 1.99 and 1 at 2.37 Å). O1 has 2 Te at 1.99 and 2.37 Å and 2 Cd at 2.25 Å. O2, O3, O4 and O5 have 1 Te at 1.88 to 1.91 Å and 2 Cd at 2.25 to 2.61 Å. O6 has 1 Te at 1.90 Å and 3 Cd (2 at 2.34 and 1 at 2.92 Å). O7 has 1 Te at 1.93 Å and 3 Cd (1 at 2.29, 1 at 2.31 and 1 at 2.37 Å). The shortest Cd–Cd distance is 3.41 Å.", "Formation energy: −1.160 eV per atom, from hcp Cd (space group P6_3/mmc), trigonal Te (space group P3_121) and O₂ molecules.", "Magnetism: no moments survive from a start with parallel spins.", "Band gap (MS2): 2.78 eV, indirect, from Γ to a point near k = (0.33, 0, 0). At their nearest, the two edges' k-points lie 0.28 Å⁻¹ apart. The least direct gap is 2.87 eV, at a point near k = (0.17, 0, 0). Here k is in the reciprocal axes of the conventional cell."]}, "run_times": {"this_calculation": ["The learned potential PET-MAD, first guess at the structure, which DFT may not use (80 atoms): 26 s on 4 vCPUs (AMD EPYC).", "VASP, MS2 single point, 2 runs (80 atoms): 27 min (4 k-points, spin-polarised, light settings) and 60 min (16 k-points) on 16 vCPUs (AMD EPYC).", "The learned potential PET-OMat, finite-difference Hessian to precondition DFT's relaxation (80 atoms): 24 s on 4 vCPUs (AMD EPYC).", "VASP, MS2 relaxation (80 atoms, 4 k-points, 5 steps): 83 min on 16 vCPUs (AMD EPYC).", "VASP, MS2 single point with band energies (80 atoms, 12 k-points, bands at 41 k-points): 3.0 h on 16 vCPUs (AMD EPYC).", "Together these used 93 vCPU-hours."]}}